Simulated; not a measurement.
{"formula": "Sc4Rh2PtZn", "space_group": "R-3m", "property": "relaxed structure and formation energy", "method": {"name": "r²SCAN", "program": "dft", "known_error": "On alloys and other crystals with few anions or none in our tests, it missed measured formation enthalpies by 0.05 eV per atom and volumes by 1.5% on average. Its competing phases and elements may have used any of our builds. Put on one zero, their energies agreed within 0.13 meV per atom in nine of ten, but about one magnetic run in fifty ended in another state."}, "notes": ["A learned potential took the relaxation's first steps, and DFT finished it. No distortion of lower symmetry was looked for, except any that an order of spins or orbitals brings, so the crystal may be unstable against one.", "The values with spin–orbit coupling rest on a further run, with no atom moved. All the others leave it out.", "The hull is built from a list of measured and predicted phases of these elements, in the same method. Most of those were relaxed by a learned potential and then loosely by DFT, which in a few left the potential's cell as it was.", "In our tests the cohesive energies of 22 transition metals missed by 0.4 eV per atom on average, and a compound carries its elements' errors in proportion.", "The states at the Fermi level are averaged over about 0.1 eV.", "A label such as Sc1 counts that element's sites, in the structure's order.", "The formation energy is relative to hcp Sc (ferromagnetic in r²SCAN, unlike the real metal; the moments lower that metal by about 40 meV per Sc atom), fcc Rh, fcc Pt and hcp Zn.", "Our list of phases has no other structure of this formula, so none was compared."], "values": {"formation_energy_eV_per_atom": -0.954, "energy_above_hull_meV_per_atom": 29, "cohesive_energy_eV_per_atom": 5.22, "band_gap_eV": 0.0, "states_at_fermi_level_per_eV_per_atom": 0.46, "unenhanced_sommerfeld_coefficient_mJ_per_K2_per_mol_of_atoms": 1.07, "density_g_per_cm3": 7.77, "volume_Å3_per_atom": 17.27, "magnetic_order": "none", "formation_energy_with_spin_orbit_eV_per_atom": -0.948, "band_gap_with_spin_orbit_eV": 0.0, "states_at_fermi_level_with_spin_orbit_per_eV_per_atom": 0.47, "dimensions_of_bonding": 3, "is_polar": false, "nearest_neighbours_Å": {"Sc–Pt": 2.8, "Sc–Rh": 2.8, "Sc–Zn": 2.83}, "neighbours": {"Sc1": "1 Pt at 2.80 Å, 4 Rh (3 at 2.80 and 1 at 2.85 Å), 3 Zn at 2.83 Å and 6 Sc (3 at 3.25 and 3 at 3.29 Å)", "Sc2": "3 Pt at 2.81 Å, 4 Rh (1 at 2.82 and 3 at 2.83 Å), 1 Zn at 2.85 Å and 6 Sc (3 at 3.24 and 3 at 3.25 Å)", "Rh": "8 Sc at 2.80 to 2.85 Å, 3 Zn at 3.25 Å and 3 Pt at 3.26 Å", "Pt": "8 Sc (2 at 2.80 and 6 at 2.81 Å) and 6 Rh at 3.26 Å", "Zn": "8 Sc (6 at 2.83 and 2 at 2.85 Å) and 6 Rh at 3.25 Å"}, "lowest_mixture_of_other_formulas": [{"formula": "ScRh", "space_group": "Pm-3m", "share_of_atoms": 0.5, "formation_energy_eV_per_atom": -1.075, "structure_is_from": "the Materials Project"}, {"formula": "Sc3PtZn2", "space_group": "P-3m1", "share_of_atoms": 0.25, "formation_energy_eV_per_atom": -0.74, "structure_is_from": "Alexandria"}, {"formula": "Sc3Pt2Zn", "space_group": "P-3m1", "share_of_atoms": 0.25, "formation_energy_eV_per_atom": -1.042, "structure_is_by_analogy": true}], "energy_above_that_mixture_meV_per_atom": 29}, "structure": {"cell": {"a": 4.596, "c": 22.649}, "sites": [["Sc", "6c", 0, 0, 0.1238], ["Sc", "6c", 0, 0, 0.3742], ["Rh", "6c", 0, 0, 0.2496], ["Pt", "3a", 0, 0, 0], ["Zn", "3b", 0, 0, 0.5]], "relaxed_in": "r²SCAN", "before_relaxation": {"source": "a calculated one from the Alexandria database", "space_group": "R-3m", "cell": {"a": 4.622, "c": 22.779}, "sites": [["Sc", "6c", 0, 0, 0.1237], ["Sc", "6c", 0, 0, 0.3741], ["Rh", "6c", 0, 0, 0.2494], ["Pt", "3a", 0, 0, 0], ["Zn", "3b", 0, 0, 0.5]]}}, "notes_on_the_results": {"notes": ["No lower state came from starting with parallel or opposed spins."]}, "run_times": {"relaxation_and_ground_state": ["The learned potential PET-MAD, first guess at the structure, which DFT may not use (8 atoms): 12 s on 4 vCPUs (Intel Xeon).", "r²SCAN single point, 9 runs: from 8 s (8 atoms, 64 k-points, spin-polarised) to 33 s (16 atoms, 128 k-points, spin-polarised, light settings) on 4 vCPUs (AMD EPYC), summing to 2.5 min.", "r²SCAN single point, 2 runs (16 atoms, 128 k-points, spin-polarised, light settings): 17 to 19 s each on 16 vCPUs (AMD EPYC).", "r²SCAN relaxation (8 atoms, 256 k-points, 5 steps): 16 s on 4 vCPUs (AMD EPYC).", "r²SCAN single point with band energies (8 atoms, 392 k-points, bands at 154 k-points): 21 s on 4 vCPUs (AMD EPYC).", "r²SCAN single point with density of states (8 atoms, 196 k-points, 1,568-point k-mesh for the density of states): 15 s on 4 vCPUs (AMD EPYC).", "r²SCAN+SOC single point with density of states (8 atoms, 196 k-points, 1,568-point k-mesh for the density of states): 24 s on 16 vCPUs (AMD EPYC).", "Together these used 30 vCPU-minutes."]}}